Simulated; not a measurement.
{"formula": "RuAs", "space_group": "Pnma", "property": "surface energy and work function", "of": {"face": "(1 0 0)", "terminations": ["2 Ru, with As at 1.13 Å beneath it as cut", "As, with As at 0.62 Å beneath it as cut"]}, "method": {"name": "r²SCAN on a slab", "program": "dft", "known_error": "In our r²SCAN tests on four faces of Fe and Ni, work functions were 0.25 to 1.0 eV too low, and Fe's mean surface energy matched measurement; other magnets' are untested."}, "notes": ["The slab was started in the crystal's magnetic order, and no other was tried at the face.", "The surface stress is rough: in our test on one face of a metal, it went from 0.8 to 1.9 N/m with the mesh and the thickness.", "The moments are sizes, for each element's outermost atoms, however deep those lie. Each is within a sphere whose radius is about 0.4 of its atom's shortest bond, so a change in that bond at the face changes the value by that alone.", "The cut breaks 28.3 Ru–As (2.45 to 2.58 Å) and 9.4 Ru–Ru (2.93 Å) bonds per nm², for the two new faces together.", "The slab's two sides differ, so its energy and stress are their means, and any pair of numbers is in the order of the terminations.", "The slab is bare and stoichiometric. A learned potential (PET-OMat) chose its cut and starting positions, from which r²SCAN relaxed it, with its middle held. A reconstruction may have been missed, and no other thickness was tried.", "The remaining notes are on the crystal's structure and ground state.", "r²SCAN can give a metal moments that are too large, or that the real one lacks, and can choose the wrong order."], "caution": "The crystal's structure or ground state is in some doubt; see the notes after the results.", "structure": {"cell": {"a": 5.735, "b": 3.345, "c": 6.346}, "sites": [["Ru", "4c", 0.0028, 0.25, 0.2044], ["As", "4c", 0.3037, 0.25, 0.9304]], "relaxed_in": "r²SCAN", "starting_structure": "a calculated one from the Materials Project", "slab": {"atoms": 16, "thickness_A": 11.5, "surface_cell": {"a": 3.34, "b": 6.35, "gamma": 90.0}}}, "values": {"mean_surface_energy_J_per_m2": 2.05, "work_function_eV": [4.49, 5.11], "mean_tensile_surface_stress_averaged_over_directions_N_per_m": 2.0, "outer_atoms_move_out_from_slab_middle_A": [{"Ru": -0.23}, {"As": -0.01}], "moment_within_spheres_of_topmost_atoms_μB": [{"Ru": {"least": 0.4, "greatest": 0.81}}, {"Ru": {"least": 0.25, "greatest": 0.55}}], "their_moment_within_spheres_in_the_crystal_μB": [{"Ru": 0.32}, {"Ru": 0.32}]}, "ground_state": {"method": "r²SCAN", "program": "dft", "energy_above_hull_meV_per_atom": 32, "magnetic_order": "antiferromagnetic"}, "notes_on_the_results": {"notes": ["Another cut of this face gives 2.04 J/m².", "The remaining notes are on the crystal's structure and ground state.", "The ground state leaves out spin–orbit coupling, which is strong on Ru, and can change or remove the moments, and with them the order and any gap."]}, "run_times": {"this_property": ["The learned potential PET-OMat, first guess at the structure, which DFT may not use (8 atoms): 8 s on 4 vCPUs (AMD EPYC).", "The learned potential PET-OMat, screening and relaxations of candidate slabs, 4 runs (at most 96 atoms): from 38 s (1 face) to 3.4 min (13 faces) on 16 vCPUs (AMD EPYC), summing to 5.5 min.", "r²SCAN relaxation in a fixed cell, 4 runs (spin-polarised, cell with vacuum): from 77 s (16 atoms, 66 k-points, 5 steps) to 6.6 min (32 atoms, 42 k-points, 8 steps) on 16 vCPUs (AMD EPYC), summing to 14 min.", "r²SCAN single point, 7 runs (spin-polarised): from 36 s (8 atoms, 1,836 k-points) to 3.3 min (32 atoms, 90 k-points, cell with vacuum) on 16 vCPUs (AMD EPYC), summing to 13 min.", "Together these used 8.5 vCPU-hours.", "These runs were for 4 cuts of its faces together."]}}